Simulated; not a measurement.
{"formula": "CrMoO4F", "space_group": "P4/nmm", "property": "relaxed structure and formation energy", "method": {"name": "r²SCAN+U (U = 1 eV on Cr and 2.7 eV on Mo)", "program": "dft", "known_error": "On oxides and halides with a U in our tests, it missed measured formation enthalpies by 0.03 eV per atom and volumes by 1% on average. Its competing phases and elements may have used any of our builds. Put on one zero, their energies agreed within 0.13 meV per atom in nine of ten, but about one magnetic run in fifty ended in another state."}, "notes": ["A learned potential took the relaxation's first steps, and DFT finished it. No distortion of lower symmetry was looked for, except any that an order of spins or orbitals brings, so the crystal may be unstable against one.", "The hull is built from a list of measured and predicted phases of these elements, in the same method. Most of those were relaxed by a learned potential and then loosely by DFT, which in a few left the potential's cell as it was.", "The energies of the metals with a U, and of O₂, F₂ and Cl₂, each have a shift that is fitted to measured formation enthalpies.", "In our tests on fluorides of Cr and Co, the method favoured the metal's higher valence by about 0.2 eV per metal atom, which bears on the energy above the hull.", "The formation energy is relative to Cr's fitted energy, Mo's fitted energy, O₂'s fitted energy and F₂'s fitted energy.", "Our list of phases has no other structure of this formula, so none was compared.", "Its gap is called direct or indirect in the zone of the magnetic cell, which is twice as large as the crystal's primitive cell and folds its bands.", "In our tests on oxides, the gap in r²SCAN with a U missed measured ones by 0.5 eV on average, and was about as often too wide as too narrow.", "r²SCAN+U can choose the wrong magnetic order, or give one to a crystal that really has none."], "structure": {"origin_choice": 2, "cell": {"a": 6.824, "c": 3.941}, "sites": [["Cr", "2c", 0.25, 0.25, 0.252], ["Mo", "2a", 0.75, 0.25, 0], ["O", "8i", 0.25, 0.5352, 0.2492], ["F", "2c", 0.25, 0.25, 0.7513]], "relaxed_in": "r²SCAN+U (U = 1 eV on Cr and 2.7 eV on Mo)", "before_relaxation": {"source": "a calculated one from the Open Quantum Materials Database", "space_group": "P4/nmm", "origin_choice": 2, "cell": {"a": 6.818, "c": 3.97}, "sites": [["Cr", "2c", 0.25, 0.25, 0.2551], ["Mo", "2a", 0.75, 0.25, 0], ["O", "8i", 0.25, 0.5362, 0.2563], ["F", "2c", 0.25, 0.25, 0.7551]]}}, "values": {"formation_energy_eV_per_atom": -2.228, "energy_above_hull_meV_per_atom": 21, "band_gap_eV": 2.56, "gap_is_direct": false, "least_direct_gap_eV": 2.6, "density_g_per_cm3": 4.18, "volume_Å3_per_atom": 13.11, "magnetic_order": "antiferromagnetic", "kind_of_order_is_decided_in_this_method": true, "net_moment_μB_per_formula_unit": 0.0, "dimensions_of_bonding": 3, "is_polar": false, "nearest_neighbours_Å": {"Mo–O": 1.76, "Cr–O": 1.95, "Cr–F": 1.97}, "neighbours": {"Cr": "4 O at 1.95 Å and 2 F at 1.97 Å [CrO₄F₂ octahedron]", "Mo": "4 O at 1.76 Å [MoO₄ tetrahedron]", "O": "1 Mo at 1.76 Å and 1 Cr at 1.95 Å (Mo–O–Cr 146°)", "F": "2 Cr at 1.97 Å (180° apart)"}, "shortest_distances_of_other_pairs_Å": {"Cr–Mo": 3.55, "Cr–Cr": 3.94, "Mo–Mo": 3.94}, "lowest_mixture_of_other_formulas": [{"formula": "Cr2Mo3O12", "space_group": "Pbcn", "share_of_atoms": 0.809, "formation_energy_eV_per_atom": -2.062, "structure_is_from": "the Materials Project"}, {"formula": "CrF3", "space_group": "R-3c", "share_of_atoms": 0.191, "formation_energy_eV_per_atom": -3.044, "structure_is_from": "the Materials Project"}], "energy_above_that_mixture_meV_per_atom": 21}, "notes_on_the_results": {"notes": ["Through its 4 O and 2 F, Cr shares corners with 2 Cr (Cr–F–Cr 180°) and 4 Mo. Through its 4 O, Mo shares corners with 4 Cr.", "Occupations of the d shells' natural orbitals, out of 1 for each spin, with U = 1 eV on Cr and 2.7 eV on Mo: Cr, majority 0.97 × 2, 0.96, 0.30, 0.23 and minority 0.24, 0.19, 0.10, 0.09 × 2; Mo, 0.42, 0.40, 0.39, 0.38, 0.37 in both spins."]}, "run_times": {"relaxation_and_ground_state": ["The learned potential PET-OMat, first guess at the structure, which DFT may not use (14 atoms): 8 s on 4 vCPUs (Intel Xeon).", "r²SCAN+U single point, 13 runs: from 6 s (14 atoms, 48 k-points, light settings) to 21 s (14 atoms, 192 k-points, spin-polarised) on 4 vCPUs (AMD EPYC), summing to 2.5 min.", "r²SCAN+U single point, 3 runs (28 atoms, spin-polarised): from 11 s (32 k-points, light settings) to 15 s (96 k-points) on 16 vCPUs (AMD EPYC), summing to 40 s.", "r²SCAN+U relaxation (14 atoms, 48 k-points, spin-polarised, 6 steps): 14 s on 4 vCPUs (AMD EPYC).", "r²SCAN+U relaxation, 2 runs (28 atoms, 96 k-points, spin-polarised, 5 steps): 25 to 26 s each on 16 vCPUs (AMD EPYC).", "r²SCAN+U single point with band energies, 2 runs (28 atoms, 96 k-points, spin-polarised): 16 s (bands at 8 k-points) and 46 s (bands at 53 k-points) on 16 vCPUs (AMD EPYC).", "Together these used 52 vCPU-minutes."]}}